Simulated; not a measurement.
{"formula": "K5O2Br", "space_group": "Cmcm", "property": "band gap", "method": {"name": "HSE06, without phonons or spin–orbit coupling, but for the values that name the coupling", "program": "dft", "known_error": "In our tests on 150 semiconductors to which it gave 1 to 4 eV, HSE06 missed the measured gap by 0.3 eV on average, and was up to about 1 eV too narrow in ionic ones."}, "notes": ["Coordinates of k are in the reciprocal axes of the conventional cell."], "structure": {"cell": {"a": 5.228, "b": 13.413, "c": 13.177}, "sites": [["K", "4c", 0, 0.1845, 0.25], ["K", "8f", 0, 0.0414, 0.6096], ["K", "8f", 0, 0.3239, 0.5184], ["O", "8f", 0, 0.1413, 0.0564], ["Br", "4c", 0, 0.4288, 0.25]], "relaxed_in": "r²SCAN+rVV10", "starting_structure": "a calculated one from the Alexandria database"}, "values": {"band_gap_eV": 2.05, "gap_type": "direct", "valence_top_at": "Γ", "conduction_bottom_at": "Γ", "least_direct_gap_eV": 2.05, "band_gap_with_spin_orbit_eV": 2.05}, "ground_state": {"method": "r²SCAN+rVV10", "program": "dft", "energy_above_hull_meV_per_atom": 69, "band_gap_eV": 1.1, "magnetic_order": "none"}, "notes_on_the_results": {"notes": ["The valence bands are as high at the zone-boundary point k = (0, 1, 0), to within 0.01 eV.", "Spin–orbit coupling doesn't change the gap in r²SCAN on this structure, and so is taken not to change HSE06's."]}, "run_times": {"this_property": ["HSE06 single point with band energies (16 atoms, 30 k-points, bands at 6 k-points): 22 s on 32 vCPUs (Intel Xeon).", "r²SCAN single point, 2 runs (16 atoms): 20 s (24 k-points) and 29 s (80 k-points) on 4 vCPUs (Intel Xeon).", "r²SCAN single point with band energies (16 atoms, 24 k-points, bands at 45 k-points): 12 s on 16 vCPUs (Intel Xeon).", "r²SCAN single point with band energies (16 atoms, 24 k-points, bands at 23 k-points): 29 s on 4 vCPUs (Intel Xeon).", "r²SCAN+SOC single point with band energies (16 atoms, 24 k-points, with a search for the band edges over many further k-points): 20 s on 16 vCPUs (Intel Xeon).", "Together these used 25 vCPU-minutes.", "Of these, the runs added for a study of the band edges with spin–orbit coupling (methods run: r²SCAN, r²SCAN+SOC) used 14 vCPU-minutes.", "A calculation may also rest on runs that weren't added for it."]}}